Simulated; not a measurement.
{"formula": "BiInRuO6", "space_group": "P-31c", "property": "Bader charges", "method": {"name": "r²SCAN, with Bader's analysis of the density", "program": "our DFT code", "known_error": "In our tests on over 100 crystals, our DFT code's and VASP's mean charges of an element differed by 0.01 e in the median, and by about 0.3 e at most, in perchlorates, where our DFT code's match a calculation with all the electrons."}, "notes": ["A Bader charge is not an oxidation state: in a salt it's usually smaller, and in an alloy it also counts how the atoms share the space.", "Our own script averages the atoms' charges, and gives any maximum of the density on a bond between two like atoms of a non-metal or metalloid to those atoms.", "Electrons between the atoms, as in an electride, count as an atom's unless the density has a maximum there.", "The values leave out spin–orbit coupling.", "The remaining notes are on the crystal's structure and ground state.", "Without a U, r²SCAN can turn an insulating oxide or halide with moments into a metal.", "The magnetic orders were compared without spin–orbit coupling, which is strong on Ru, and can change which is lowest.", "r²SCAN can give a metal moments that are too large, or that the real one lacks, and can choose the wrong order."], "values": {"mean_charges_e": {"Bi": 2.23, "In": 2.0, "Ru": 2.16, "O": -1.07}, "mean_basin_volumes_Å3": {"Bi": 16.4, "In": 11.5, "Ru": 9.7, "O": 13.0}}, "structure": {"cell": {"a": 5.369, "c": 9.269}, "sites": [["Bi", "2b", 0, 0, 0], ["In", "2c", "1/3", "2/3", 0.25], ["Ru", "2d", "2/3", "1/3", 0.25], ["O", "12i", 0.0288, 0.3728, 0.6326]], "relaxed_in": "r²SCAN", "starting_structure": "a calculated one from the Alexandria database"}, "ground_state": {"method": "r²SCAN", "program": "our DFT code", "energy_above_hull_meV_per_atom": 81, "magnetic_order": "ferromagnetic"}, "run_times": {"this_property": ["Our DFT code, r²SCAN single point with Bader charges (18 atoms, 600 k-points, spin-polarised): 33 s on 16 vCPUs (AMD EPYC)."]}}